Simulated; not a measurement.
{"formula": "PbUTe2O8", "space_group": "P2_1/c", "property": "Bader charges", "method": {"name": "r²SCAN+rVV10, with Bader's analysis of the density", "program": "our DFT code", "known_error": "In our tests on over 100 crystals, our DFT code's and VASP's mean charges of an element differed by 0.01 e in the median, and by about 0.3 e at most, in perchlorates, where our DFT code's match a calculation with all the electrons."}, "notes": ["Sites are numbered by element in the order of the structure's list, and are given only where an element's atoms differ by 0.05 e or more.", "A Bader charge is not an oxidation state: in a salt it's usually smaller, and in an alloy it also counts how the atoms share the space.", "Our own script averages the atoms' charges, and gives any maximum of the density on a bond between two like atoms of a non-metal or metalloid to those atoms.", "The values leave out spin–orbit coupling.", "The remaining notes are on the crystal's structure and ground state.", "Where empty 5f levels set the gap, that in r²SCAN+rVV10 can be far narrower than a hybrid functional's, and we haven't tested it against measurement.", "With spin–orbit coupling a gap in r²SCAN+rVV10 is usually too narrow, so it needn't be nearer the real one than the gap without."], "caution": "The crystal's structure or ground state is in some doubt; see the notes after the results.", "values": {"mean_charges_e": {"Pb": 1.5, "U": 3.06, "Te": 2.43, "O": -1.18}, "charges_of_unlike_sites_e": {"O1": -1.23, "O2": -1.24, "O3": -1.24, "O4": -1.04, "O5": -1.2, "O6": -1.0, "O7": -1.23, "O8": -1.23}, "mean_basin_volumes_Å3": {"Pb": 22.0, "U": 14.1, "Te": 17.2, "O": 14.3}}, "structure": {"cell": {"a": 7.707, "b": 7.021, "c": 13.679, "beta": 94.07}, "sites": [["Pb", "4e", 0.0635, 0.1342, 0.3219], ["U", "4e", 0.4503, 0.6531, 0.6911], ["Te", "4e", 0.1479, 0.6854, 0.4529], ["Te", "4e", 0.3143, 0.1621, 0.574], ["O", "4e", 0.0227, 0.1754, 0.9557], ["O", "4e", 0.1112, 0.1506, 0.6407], ["O", "4e", 0.2103, 0.5497, 0.9655], ["O", "4e", 0.2302, 0.6697, 0.7383], ["O", "4e", 0.3345, 0.6103, 0.5421], ["O", "4e", 0.3286, 0.1435, 0.8513], ["O", "4e", 0.4294, 0.169, 0.1799], ["O", "4e", 0.4348, 0.5308, 0.1501]], "relaxed_in": "r²SCAN+rVV10", "starting_structure": "a measured one from the Crystallography Open Database"}, "ground_state": {"method": "r²SCAN+rVV10", "program": "our DFT code", "energy_above_hull_meV_per_atom": 0, "magnetic_order": "none"}, "notes_on_the_results": {"notes": ["The remaining notes are on the crystal's structure and ground state.", "The ground state's band edges weren't searched for again with spin–orbit coupling, so its gap with that may be too wide."]}, "run_times": {"this_property": ["Our DFT code, r²SCAN+rVV10 single point with Bader charges (48 atoms, 60 k-points): 59 s on 16 vCPUs (AMD EPYC)."]}}